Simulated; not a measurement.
{"formula": "C4S3Cl4", "space_group": "P-1", "property": "electric field gradients and quadrupole couplings", "method": {"name": "r²SCAN+rVV10", "program": "dft", "known_error": "In our tests on 74 crystals, 83 quadrupole couplings of various elements lay typically 10% from the measured ones, and within 25% four times in five, though small ones can be far off."}, "notes": ["The gradients are for atoms at rest. Vzz is the tensor's principal value of largest size. A coupling is the size of eQVzz/h, for the isotope's tabulated quadrupole moment Q (Stone, IAEA, INDC(NDS)-0833, 2021). A site's number counts its element's sites in the structure's order."], "caution": "The crystal's structure or ground state is in some doubt; see the notes after the results.", "structure": {"cell": {"a": 7.455, "b": 7.835, "c": 8.564, "alpha": 109.25, "beta": 103.42, "gamma": 97.31}, "sites": [["C", "2i", 0.159, 0.3276, 0.3608], ["C", "2i", 0.1888, 0.3925, 0.5457], ["C", "2i", 0.2251, 0.4669, 0.31], ["C", "2i", 0.2763, 0.5778, 0.625], ["S", "2i", 0.0439, 0.1076, 0.2143], ["S", "2i", 0.1161, 0.2569, 0.653], ["S", "2i", 0.3228, 0.6763, 0.4815], ["Cl", "2i", 0.2174, 0.4519, 0.107], ["Cl", "2i", 0.2589, 0.9644, 0.2298], ["Cl", "2i", 0.3362, 0.7108, 0.8382], ["Cl", "2i", 0.3573, 0.1628, 0.728]], "relaxed_in": "r²SCAN+rVV10", "starting_structure": "a measured one from the Crystallography Open Database"}, "values": {"sites": {"C1": {"Vzz_1e21_V_per_m2": -0.97, "asymmetry": 0.54}, "C2": {"Vzz_1e21_V_per_m2": -1.0, "asymmetry": 0.53}, "C3": {"Vzz_1e21_V_per_m2": 2.04, "asymmetry": 0.75}, "C4": {"Vzz_1e21_V_per_m2": 2.17, "asymmetry": 0.6}, "S1": {"Vzz_1e21_V_per_m2": -36.9, "asymmetry": 0.73, "isotope": "33S", "quadrupole_coupling_size_MHz": 62.0, "highest_NQR_line_MHz": 33.6}, "S2": {"Vzz_1e21_V_per_m2": -36.8, "asymmetry": 0.71, "isotope": "33S", "quadrupole_coupling_size_MHz": 61.7, "highest_NQR_line_MHz": 33.4}, "S3": {"Vzz_1e21_V_per_m2": 16.7, "asymmetry": 0.56, "isotope": "33S", "quadrupole_coupling_size_MHz": 28.0, "highest_NQR_line_MHz": 14.7}, "Cl1": {"Vzz_1e21_V_per_m2": 38.4, "asymmetry": 0.13, "Vzz_axis": "towards a neighbouring C", "isotope": "35Cl", "quadrupole_coupling_size_MHz": 75.9, "highest_NQR_line_MHz": 38.1}, "Cl2": {"Vzz_1e21_V_per_m2": 38.3, "asymmetry": 0.08, "Vzz_axis": "towards a neighbouring S", "isotope": "35Cl", "quadrupole_coupling_size_MHz": 75.6, "highest_NQR_line_MHz": 37.8}, "Cl3": {"Vzz_1e21_V_per_m2": 37.7, "asymmetry": 0.15, "Vzz_axis": "towards a neighbouring C", "isotope": "35Cl", "quadrupole_coupling_size_MHz": 74.4, "highest_NQR_line_MHz": 37.4}, "Cl4": {"Vzz_1e21_V_per_m2": 39.0, "asymmetry": 0.09, "Vzz_axis": "towards a neighbouring S", "isotope": "35Cl", "quadrupole_coupling_size_MHz": 77.0, "highest_NQR_line_MHz": 38.6}}}, "ground_state": {"method": "r²SCAN+rVV10", "program": "dft", "energy_above_hull_meV_per_atom": 218, "magnetic_order": "none"}, "notes_on_the_results": {"notes": ["By Löwdin's projections, Cl1's p orbital along the axis of Vzz holds 1.22 electrons, and the two across it 1.91 each on average; Cl2's p orbital along the axis of Vzz holds 1.29 electrons, and the two across it 1.96 each on average; Cl4's p orbital along the axis of Vzz holds 1.28 electrons, and the two across it 1.97 each on average. These counts move charge from anions to cations, so they compare only between sites with like neighbours, and to about 0.03 electron. In our tests such counts followed large changes of a gradient, but not always those of about 10%.", "The remaining notes are on the crystal's structure and ground state.", "In our tests on crystals of molecules, so narrow a gap in r²SCAN+rVV10 was typically 25 to 40% narrower than HSE06's, which may itself be too narrow."]}, "run_times": {"this_property": ["r²SCAN+rVV10 single point with electric field gradients (22 atoms, 96 k-points): 15 s on 16 vCPUs (AMD EPYC).", "r²SCAN+rVV10 single point (22 atoms, 96 k-points): 11 s on 16 vCPUs (AMD EPYC).", "Together these used 6.9 vCPU-minutes."]}}